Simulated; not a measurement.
{"material": "amorphous Hf₄₄Y₃₅Ti₂₁ oxide", "nominal_atomic_percent": {"Hf": 15.58, "O": 64.6, "Ti": 7.43, "Y": 12.39}, "how_its_cells_were_made": "The learned potential PET-MAD-S 1.6 cooled 6 melts of about 98 atoms (starting temperature 3900 to 4500 K) at 86 to 99 K/ps, with its pressure corrected to DFT's, to 45% of their starting temperature, and then to 300 K in a few ps. VASP, in r²SCAN+rVV10 without spin, then relaxed each glass's atoms and volume at 0 K. Springs kept the hot anions from pairing. So fast a quench leaves more disorder than a real glass has, and the composition may really crystallise or unmix.", "cell": "Number 3 of 6. One cell's values scatter about the glass's.", "atoms_in_the_cell": {"Hf": 16, "O": 64, "Ti": 7, "Y": 12}, "structure": {"method": "A learned potential's quench, last relaxed in r²SCAN+rVV10 by our DFT code.", "cubic_cell_side_angstrom": 10.76, "positions_angstrom": {"Hf": [[10.26, 0.11, 2.9], [5.57, 1.48, 6.48], [0.8, 2.18, 10.56], [5.94, 2.02, 9.81], [8.54, 0.17, 9.45], [6.77, 5.66, 10.14], [3.1, 6.56, 5.29], [7.44, 8.76, 1.02], [3.57, 3.33, 1.41], [0.31, 9.06, 8.6], [2.32, 8.69, 2.68], [2.91, 10.54, 10.33], [4.19, 4.39, 8.46], [2.8, 3.35, 5.18], [10.72, 8.04, 0.64], [8.06, 6.41, 5.59]], "O": [[7.92, 4.59, 4.39], [8.33, 1.87, 3.4], [9.96, 10.73, 8.0], [1.94, 8.22, 4.6], [0.22, 9.01, 2.41], [6.28, 9.24, 2.53], [6.98, 1.04, 7.93], [4.21, 7.95, 6.02], [1.59, 3.82, 0.96], [2.38, 4.96, 9.1], [8.66, 5.78, 9.21], [6.64, 0.26, 5.04], [9.99, 1.0, 10.68], [1.04, 9.59, 10.46], [1.62, 10.71, 3.44], [1.6, 4.95, 4.06], [1.25, 9.48, 6.94], [4.17, 5.11, 4.19], [8.96, 7.43, 1.41], [9.85, 6.43, 4.47], [6.93, 7.72, 9.91], [3.53, 8.75, 9.55], [0.73, 7.17, 9.61], [6.4, 6.45, 4.36], [4.74, 10.44, 6.88], [1.2, 6.39, 6.29], [4.77, 2.73, 4.98], [5.96, 4.27, 2.78], [0.01, 1.97, 2.06], [6.98, 3.15, 6.01], [6.37, 4.03, 8.9], [4.16, 10.4, 3.89], [4.39, 3.25, 10.4], [10.02, 10.41, 4.79], [6.94, 10.22, 10.44], [1.15, 3.77, 6.48], [7.65, 9.33, 7.97], [8.08, 8.41, 5.27], [3.84, 5.39, 1.37], [8.6, 10.31, 1.91], [1.75, 7.3, 1.37], [2.41, 2.67, 3.26], [10.65, 3.23, 9.01], [3.34, 9.93, 1.48], [9.27, 2.0, 6.4], [9.36, 8.89, 9.95], [6.61, 1.84, 0.94], [2.51, 1.44, 0.86], [2.42, 1.51, 5.92], [6.33, 6.71, 1.44], [9.44, 4.97, 6.61], [8.08, 2.18, 9.71], [7.14, 6.71, 7.32], [4.58, 2.49, 7.88], [4.84, 6.02, 9.47], [3.99, 7.5, 3.28], [4.67, 0.44, 9.71], [7.62, 4.49, 0.7], [10.37, 3.44, 4.36], [4.58, 1.84, 2.38], [9.95, 4.47, 1.94], [3.66, 4.91, 6.55], [9.87, 7.78, 7.45], [1.73, 1.09, 9.13]], "Ti": [[3.15, 0.73, 2.71], [5.89, 4.25, 4.56], [8.67, 2.89, 4.87], [0.19, 5.06, 5.33], [4.97, 6.06, 2.59], [8.25, 7.59, 8.49], [0.63, 3.68, 2.64]], "Y": [[8.31, 3.5, 7.97], [2.94, 6.72, 10.33], [0.64, 1.71, 7.25], [8.62, 2.59, 1.09], [5.81, 8.74, 4.61], [5.51, 9.38, 8.72], [10.67, 8.32, 5.35], [6.42, 0.67, 2.8], [8.17, 5.66, 2.43], [0.37, 5.36, 8.32], [8.37, 10.52, 6.25], [2.94, 10.08, 5.75]]}}, "density": {"method": "The volume that VASP's r²SCAN+rVV10 gave after the learned potential's quench.", "known_error": "It was 4% from the measured density (root mean square) in 45 oxide glasses and dense films.", "g_per_cm3": 7.04}, "thermal_conductivity": {"method": "Calculated by the harmonic theory of Allen and Feldman, in r²SCAN+rVV10 without spin, by our plane-wave PAW DFT code. That relaxed the cell's atoms again at its volume, to 0.003 eV/Å, and found its force constants by perturbation theory, at 500 eV and Γ. They were interpolated to 4×4×4 wavevectors, with the long-ranged forces of the Born charges. A mode's diffusivity sums its couplings to the others by the heat flux, and we gave that sum's delta function a Gaussian's standard deviation of 1.1 meV, which is four spacings of the lower half of the modes. The modes have Bose–Einstein statistics, and the structure is frozen at every temperature. Anharmonicity, the long free paths of sound waves, any electrons' heat and a film's interfaces are left out.", "known_error": "It usually reads low, and it failed its check on films. For about 55 bulk oxide glasses at room temperature, it gave a median 0.8 of the measured value, and 0.65 to 1.1 for eight in ten. About a quarter of those were measured as diffusivities, which we multiplied by our own heat capacities. For 19 oxide and nitride films the median was 0.8 too, but that range was 0.5 to 1.6, and it predicted the changes between one laboratory's films no better than assuming none. In–Zn and In–Ga–Zn oxides read 0.45 to 0.75, and no oxide of Hf or Zr could be checked. Other temperatures are nearly unchecked, and the cold values can be much lower still, as Si₃N₄'s was at 100 K.", "at_300_k_w_per_m_k": 0.851, "along_x_y_and_z_at_300_k_w_per_m_k": [0.897, 0.853, 0.803], "by_temperature_w_per_m_k": {"100 K": 0.418, "150 K": 0.58, "200 K": 0.701, "250 K": 0.789, "300 K": 0.851, "400 K": 0.929, "500 K": 0.972, "600 K": 0.998}}, "dielectric_response": {"method": "Perturbation theory in r²SCAN+rVV10 by our DFT code, on a shifted 2×2×2 mesh, with the ions' part from the harmonic modes at Γ. One soft mode can dominate that part in a cell.", "known_error": "These weren't themselves checked against measurements. In 356 oxide cells both constants were a median 2% above those of a method in VASP, whose static constant erred by about 25% against measured oxides. That one was 1.6 to 1.8 times too high for five of nine films with much La or Zr, and only 0.4 to 0.6 of the four highest measured constants, those of Nb₂O₅, SrTa₂O₆, LaLuO₃ and a bismuth borate.", "electronic_dielectric_constant": 4.44, "static_dielectric_constant": 21.9, "mean_born_charges_e": {"Hf": 4.9, "O": -2.48, "Ti": 4.68, "Y": 3.96}}, "run_times": ["r²SCAN+rVV10 relaxation, perturbation theory with a field and Allen–Feldman sums in our DFT code (99 atoms): 805 s on 16 vCPUs (AMD EPYC)."]}